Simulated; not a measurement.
{"formula": "ZrMo2O8", "space_group": "Pmn2_1", "property": "Raman spectrum", "method": {"name": "harmonic modes at Γ, from force constants, Born charges and Raman tensors by perturbation theory in r²SCAN, with Placzek's formula for a powder's areas at 532 nm and 300 K, off resonance", "program": "The DFT code, with our own scripts for the modes, their symmetries and their areas", "known_error": "In our tests on 40 insulators, half of 110 measured Raman lines were met within 1.4%, and nine in ten within 7%; the line of largest area was the one that is measured strongest in 8 of 10 crystals (whose spectra we took from memory), and no efficiency was set against a measured one."}, "notes": ["Strongest means of largest area. Widths aren't calculated, and a narrow line may stand taller.", "Polar modes are given at their transverse frequencies, with only the Raman area that is scattered near those. Their longitudinal and oblique waves scatter at other frequencies, and are left out of the lines, the total and the shares.", "Stability away from Γ wasn't calculated.", "The remaining notes are on the crystal's structure and ground state.", "A real form can lie above another if it is made at high pressure or temperature. DFT can also misrank two forms, as r²SCAN puts rutile above anatase, and hcp Co above bcc.", "In a wide-gap oxide of Ti, V, Nb, Ta, Mo or W, the gap in r²SCAN is typically 0 to 15% below the measured edge of absorption, by our tests."], "caution": "Some of these results are doubtful; see the notes after them.", "structure": {"cell": {"a": 5.908, "b": 7.34, "c": 9.195}, "sites": [["Zr", "2a", 0, 0.2389, 0], ["Mo", "2a", 0, 0.0781, 0.4012], ["Mo", "2a", 0, 0.5459, 0.6759], ["O", "2a", 0, 0.127, 0.2119], ["O", "2a", 0, 0.2757, 0.4992], ["O", "2a", 0, 0.3495, 0.7952], ["O", "2a", 0, 0.724, 0.7926], ["O", "4b", 0.2433, 0.9454, 0.447], ["O", "4b", 0.2455, 0.4197, 0.0725]], "relaxed_in": "r²SCAN", "starting_structure": "a calculated one from the Materials Project"}, "values": {"lines_allowed_by_symmetry": 63, "strongest_line_cm-1": 1003, "strongest_line_percent_of_area": 17, "strongest_line_efficiency_1e-9_per_cm_per_sr": 220, "total_efficiency_1e-9_per_cm_per_sr": 1300, "lines": [{"frequency_cm-1": 32, "symmetry": "A2", "area_percent_of_strongest": null, "kinetic_energy_and_motion": "O 46%, Mo 42%; shifts MoO₄ groups"}, {"frequency_cm-1": 68, "symmetry": "A1", "area_percent_of_strongest": 44, "kinetic_energy_and_motion": "Mo 66%, O 28%; shifts MoO₄ groups"}, {"frequency_cm-1": 73, "symmetry": "A1", "area_percent_of_strongest": 34, "kinetic_energy_and_motion": "O 46%, Mo 36%, Zr 19%; shifts MoO₄ groups"}, {"frequency_cm-1": 725, "symmetry": "A1", "area_percent_of_strongest": 16, "kinetic_energy_and_motion": "O 79%, Mo 21%; stretches Mo–O antisymmetrically"}, {"frequency_cm-1": 762, "symmetry": "A2", "area_percent_of_strongest": 85, "kinetic_energy_and_motion": "O 82%, Mo 18%; stretches Mo–O antisymmetrically"}, {"frequency_cm-1": 765, "symmetry": "B1", "area_percent_of_strongest": 23, "kinetic_energy_and_motion": "O 82%, Mo 18%; stretches Mo–O antisymmetrically"}, {"frequency_cm-1": 774, "symmetry": "A1", "area_percent_of_strongest": 37, "kinetic_energy_and_motion": "O 80%, Mo 20%; stretches Mo–O antisymmetrically"}, {"frequency_cm-1": 899, "symmetry": "B2", "area_percent_of_strongest": 16, "kinetic_energy_and_motion": "O 86%; stretches Mo–O antisymmetrically"}, {"frequency_cm-1": 1003, "symmetry": "A1", "area_percent_of_strongest": 100, "kinetic_energy_and_motion": "O 99%; stretches Mo–O symmetrically"}, {"frequency_cm-1": 1015, "symmetry": "A1", "area_percent_of_strongest": 2, "kinetic_energy_and_motion": "O 92%; stretches Mo–O"}], "other_lines_cm-1": [53, 62, 75, 81, 84, 97, 97, 107, 108, 134, 141, 159, 165, 171, 199, 204, 209, 213, 219, 225, 229, 235, 264, 277], "optical_modes_by_where_symmetry_allows_them": {"Raman": "13A2", "Raman and infrared": "19A1 + 12B1 + 19B2"}, "mean_electronic_permittivity": 3.46}, "ground_state": {"method": "r²SCAN", "program": "dft", "energy_above_hull_meV_per_atom": 8, "magnetic_order": "none"}, "notes_on_the_results": {"notes": ["Of the 63 lines, 10 are described in full, and 29 of the highest aren't listed at all. What is described has about 61% of the area, and takes in the 8 strongest above 50 cm⁻¹.", "Its lines under 50 cm⁻¹ aren't counted among the strongest, in the shares or in the efficiencies. They lie close to the laser's own line, and their areas go nearly as the inverse square of an unsure frequency. As calculated, and in percent of the strongest line above 50 cm⁻¹, the area is 68 at 32 cm⁻¹.", "The line at 762 cm⁻¹ is 85% as strong as the strongest, so a small error could make them change places.", "The remaining notes are on the crystal's structure and ground state.", "The crystal lies 8 meV per atom above another structure of this formula, a measured one (COD 1540280) in space group C2/c."]}, "run_times": {"this_property": ["r²SCAN DFPT Γ-point phonons, permittivity and Born charges with their ground state (22 atoms, 24 k-points, 96-point k-mesh for the field's response in a reduced basis): 14 min on 16 vCPUs (Intel Xeon).", "r²SCAN DFPT Raman tensors and χ⁽²⁾ with their ground state (22 atoms, 18 k-points, 96-point k-mesh for the field's response in a reduced basis): 7.5 min on 16 vCPUs (AMD EPYC).", "Together these used 5.6 vCPU-hours."]}}